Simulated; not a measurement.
{"formula": "ScRhAgAu", "space_group": "Pmmm", "property": "Mössbauer parameters", "of": {"nucleus": "197Au"}, "method": {"name": "r²SCAN", "program": "dft", "known_error": "Those of linear gold(I) were 11 to 38% too small, and those of square-planar gold(III) up to 1.9 mm/s off, most of all where the measured one is near zero."}, "notes": ["Spin–orbit coupling is left out, which can move the gradients at and beside Au. In our tests it moved some heavy elements' by next to nothing, and Bi's in Bi₂Se₃ by over half.", "The line was fitted to shifts from −1.47 to +2.45 mm/s, so one outside that range may be further off."], "structure": {"cell": {"a": 3.873, "b": 3.982, "c": 4.289}, "sites": [["Sc", "1a", 0, 0, 0], ["Rh", "1f", 0.5, 0.5, 0], ["Ag", "1g", 0, 0.5, 0.5], ["Au", "1d", 0.5, 0, 0.5]], "relaxed_in": "r²SCAN", "starting_structure": "a calculated one from the Alexandria database"}, "values": {"sites": {"Au": {"isomer_shift_mm_per_s": null, "quadrupole_splitting_mm_per_s": 1.87, "Vzz_1e21_V_per_m2": 17.2, "asymmetry": 0.36, "Vzz_axis": "along a"}}}, "ground_state": {"method": "r²SCAN", "program": "dft", "energy_above_hull_meV_per_atom": 37, "magnetic_order": "none"}, "notes_on_the_results": {"notes": ["The parameters are for atoms at rest. Velocities are for the γ ray of 77.3 keV. The splitting has the sign of eQVzz, for the ground level's tabulated quadrupole moment Q of +547 mb (Stone, IAEA, INDC(NDS)-0833, 2021).", "At Au the isomer shift comes out as +3.51 mm/s.", "By Löwdin's projections in the DFT code, Au's d orbitals hold 9.63 electrons, and dxy + dx²−y² − (dxz + dyz)/2 − dz² is +0.01, with z along the axis of Vzz. These counts move charge from anions to cations, so they compare only between sites with like neighbours, and to about 0.03 electron. A positive imbalance makes Vzz more positive, but uneven p orbitals, which aren't counted, often outweigh it.", "The isomer shift is against a source in Pt, from the density at the nucleus by a straight line that is fitted to the measured shifts of 12 sites. It misses those by nearly a fifth of their range, so the shift isn't given as a value."]}, "run_times": {"this_property": ["r²SCAN single point with electric field gradients (4 atoms, 15,120 k-points): 95 s on 4 vCPUs (Intel Xeon).", "r²SCAN single point with electric field gradients on a coarser k-mesh as a check (4 atoms, 5,850 k-points): 1.7 min on 4 vCPUs (Intel Xeon).", "r²SCAN single point (4 atoms, 3,168 k-points): 39 s on 4 vCPUs (AMD EPYC).", "Together these used 16 vCPU-minutes."]}}